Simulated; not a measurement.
{"material": "amorphous Fe₅₀Co₃₁B₁₃C₆", "nominal_atomic_percent": {"B": 13.0, "C": 6.0, "Co": 31.0, "Fe": 50.0}, "how_its_cells_were_made": "The learned potential PET-OMat-S 1.0 cooled 4 melts of about 100 atoms (starting temperature 2500 to 3000 K) at 69 to 83 K/ps, with its pressure corrected to DFT's, to 45% of their starting temperature, and then to 300 K in a few ps. VASP, in r²SCAN at one k-point, with collinear spin from a ferromagnetic start, then relaxed each glass's atoms and volume at 0 K. So fast a quench leaves more disorder than a real glass has, and the composition may really crystallise or unmix.", "cell": "Number 1 of 4. One cell's values scatter about the glass's.", "atoms_in_the_cell": {"B": 13, "C": 6, "Co": 31, "Fe": 50}, "structure": {"method": "A learned potential's quench, relaxed in r²SCAN by VASP.", "cubic_cell_side_angstrom": 10.126, "positions_angstrom": {"B": [[3.57, 5.57, 3.09], [6.25, 7.19, 3.47], [3.84, 6.72, 5.79], [1.31, 7.32, 0.24], [6.68, 8.33, 6.45], [4.59, 1.66, 0.43], [1.59, 3.24, 9.96], [9.54, 5.29, 8.84], [9.19, 1.64, 8.58], [2.17, 8.23, 7.58], [3.27, 1.5, 3.11], [8.73, 8.4, 8.93], [4.22, 3.59, 5.58]], "C": [[5.97, 8.99, 0.36], [6.2, 1.11, 7.82], [7.59, 5.08, 6.51], [7.92, 5.79, 1.5], [7.86, 0.9, 4.76], [4.64, 3.98, 8.74]], "Co": [[5.35, 9.97, 6.72], [4.2, 7.88, 7.62], [1.56, 1.0, 5.3], [2.4, 9.0, 9.38], [9.55, 10.12, 4.55], [0.94, 2.11, 7.96], [2.62, 2.84, 6.53], [9.63, 3.31, 9.7], [6.0, 0.31, 4.49], [6.13, 4.1, 5.53], [8.67, 8.33, 6.85], [5.01, 5.84, 4.39], [8.52, 4.16, 4.84], [4.39, 7.5, 2.61], [7.75, 0.08, 8.23], [3.06, 2.56, 1.41], [7.62, 8.79, 4.49], [0.53, 2.8, 1.61], [9.58, 5.82, 6.58], [7.87, 0.6, 2.76], [2.79, 6.46, 1.27], [2.65, 6.59, 8.91], [0.03, 9.96, 8.35], [5.25, 8.14, 5.03], [4.82, 5.15, 1.6], [9.56, 9.04, 2.47], [2.09, 8.64, 1.78], [1.37, 8.97, 3.99], [2.78, 4.81, 4.91], [9.13, 6.82, 0.34], [7.04, 1.86, 6.25]], "Fe": [[3.69, 0.08, 1.27], [6.46, 6.92, 1.04], [1.77, 6.44, 6.4], [6.83, 4.84, 2.97], [1.27, 0.74, 2.56], [0.57, 6.85, 2.33], [9.33, 4.68, 2.16], [8.79, 3.71, 7.49], [2.86, 0.41, 7.53], [7.31, 2.3, 8.99], [1.59, 1.03, 10.07], [9.3, 1.33, 6.41], [6.09, 9.09, 2.42], [0.38, 7.29, 8.41], [5.29, 1.51, 2.51], [3.71, 9.64, 3.6], [0.21, 9.01, 0.32], [5.8, 6.38, 6.79], [4.93, 2.47, 7.3], [1.32, 4.52, 8.05], [9.8, 7.54, 4.74], [4.83, 0.24, 9.04], [7.86, 6.4, 8.21], [2.51, 7.03, 4.03], [5.2, 5.97, 9.25], [5.58, 3.37, 0.23], [9.57, 2.3, 3.71], [0.74, 9.08, 6.38], [6.51, 0.79, 0.59], [6.42, 4.27, 7.94], [6.93, 2.58, 3.92], [9.15, 1.01, 0.61], [3.82, 4.93, 7.22], [3.22, 4.6, 9.96], [4.34, 8.01, 0.2], [0.45, 5.24, 4.24], [7.69, 4.73, 10.06], [6.44, 8.26, 8.66], [4.38, 3.53, 3.46], [1.91, 2.83, 3.87], [4.11, 1.53, 5.07], [0.82, 5.25, 0.23], [8.24, 7.12, 2.84], [2.0, 4.59, 2.32], [7.48, 6.5, 5.13], [7.9, 8.93, 0.64], [7.78, 2.76, 1.51], [3.08, 8.87, 5.76], [0.53, 3.44, 5.84], [3.3, 2.44, 9.0]]}}, "density": {"method": "The volume that VASP's r²SCAN gave after the learned potential's quench.", "known_error": "Against 31 measured amorphous metals it was 3% high on average, and its root-mean-square error in a change was 9%.", "g_per_cm3": 7.73}}